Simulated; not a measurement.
{"formula": "CsPbMn2Cl8", "space_group": "P-3", "property": "electric field gradients and quadrupole couplings", "method": {"name": "r²SCAN+U+rVV10 (U = 1.7 eV on Mn)", "program": "dft", "known_error": "In our tests on 74 crystals, none a known magnet or with a U, 83 quadrupole couplings lay typically 10% from the measured ones, but small ones can be far off, and in four salts with nearly degenerate d orbitals Fe's Mössbauer splittings were mostly 1.6 to 3 times too large."}, "notes": ["The gradients are for atoms at rest. Vzz is the tensor's principal value of largest size. A coupling is the size of eQVzz/h, for the isotope's tabulated quadrupole moment Q (Stone, IAEA, INDC(NDS)-0833, 2021). A site's number counts its element's sites in the structure's order.", "Spin–orbit coupling is left out, which can move the gradients at and beside Pb. In our tests it moved some heavy elements' by next to nothing, and Bi's in Bi₂Se₃ by over half.", "We haven't compared a gradient at Pb with measurement, so the known error doesn't cover it.", "The gradients are those of the magnetic state, whose order, uneven filling of the orbitals or slight distortion can give a site a gradient or an asymmetry that the structure's symmetry forbids. Where it makes a site's atoms differ, the largest is given. An NQR line leaves out the hyperfine field of that order, which would split it.", "The remaining notes are on the crystal's structure and ground state.", "In our tests on five chlorides and bromides, the gap in r²SCAN with a U was up to 1.5 eV too narrow.", "r²SCAN+U+rVV10 can choose the wrong magnetic order, or give one to a crystal that really has none."], "caution": "The crystal's structure or ground state is in some doubt; see the notes after the results.", "structure": {"cell": {"a": 6.492, "c": 9.451}, "sites": [["Cs", "1a", 0, 0, 0], ["Pb", "1b", 0, 0, 0.5], ["Mn", "2d", "1/3", "2/3", 0.2455], ["Cl", "2d", "1/3", "2/3", 0.0041], ["Cl", "6g", -0.0171, 0.3263, 0.3237]], "relaxed_in": "r²SCAN+U+rVV10 (U = 1.7 eV on Mn)", "starting_structure": "a calculated one from the Alexandria database"}, "values": {"sites": {"Cs": {"Vzz_1e21_V_per_m2": 3.52, "asymmetry": 0.0, "isotope": "133Cs", "quadrupole_coupling_size_MHz": 0.292, "highest_NQR_line_MHz": 0.063}, "Pb": {"Vzz_1e21_V_per_m2": -4.05, "asymmetry": 0.0}, "Mn": {"Vzz_1e21_V_per_m2": -2.48, "asymmetry": 0.0, "isotope": "55Mn", "quadrupole_coupling_size_MHz": 19.8, "highest_NQR_line_MHz": 5.94}, "Cl1": {"Vzz_1e21_V_per_m2": 8.82, "asymmetry": 0.0, "Vzz_axis": "along c (towards a neighbouring Mn)", "isotope": "35Cl", "quadrupole_coupling_size_MHz": 17.4, "highest_NQR_line_MHz": 8.72}, "Cl2": {"Vzz_1e21_V_per_m2": 11.2, "asymmetry": 0.54, "Vzz_axis": "at 40° to its shortest bond (to Mn)", "isotope": "35Cl", "quadrupole_coupling_size_MHz": 22.0, "highest_NQR_line_MHz": 11.5}}}, "ground_state": {"method": "r²SCAN+U+rVV10", "program": "dft", "energy_above_hull_meV_per_atom": 108, "magnetic_order": "ferromagnetic"}, "notes_on_the_results": {"notes": ["By Löwdin's projections, Cl1's p orbital along the axis of Vzz holds 1.77 electrons, and the two across it 1.89 each on average; Cl2's p orbital along the axis of Vzz holds 1.70 electrons, and the two across it 1.90 each on average. These counts move charge from anions to cations, so they compare only between sites with like neighbours, and to about 0.03 electron. In our tests an imbalance of under 0.2 electron followed the gradient poorly.", "The remaining notes are on the crystal's structure and ground state.", "The electrons with a U may settle in several states, and this is the lowest that a search found in this cell."]}, "run_times": {"this_property": ["r²SCAN+U+rVV10 single point with electric field gradients (12 atoms, 150 k-points, spin-polarised): 33 s on 16 vCPUs (Intel Xeon).", "r²SCAN+U+rVV10 single point (12 atoms, 150 k-points, spin-polarised): 40 s on 16 vCPUs (Intel Xeon).", "Together these used 19 vCPU-minutes."]}}